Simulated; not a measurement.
{"formula": "Zn2(AsO4)(OH)", "space_group": "P-1", "property": "Seebeck coefficient against doping and temperature", "of": {"carriers": "holes"}, "method": {"name": "Boltzmann equation at a constant relaxation time, on HSE06's bands with spin–orbit coupling, as our own script fitted them to its levels and r²SCAN's", "program": "The DFT code and BoltzTraP2 26.3.1", "known_error": "In our only tests with gaps over 1 eV in r²SCAN, on three oxides and TiCoSb, whose gaps reach 2.2 eV, it fell short of all 14 measured coefficients, typically by a third."}, "notes": ["BoltzTraP2 interpolated the bands from 425 k-points that symmetry leaves distinct, and misses further points near the edges by about 1 meV.", "Each mass is that of one parabolic band with as many holes and the same conductivity or Seebeck coefficient.", "The values without an axis are for grains of all orientations side by side. In so low a symmetry the axes are the conductivity's principal ones, which are found anew at each doping and temperature.", "While one sign of carrier conducts, the coefficient depends on how the relaxation time changes with energy, and not on its length. The second set of values has scattering in proportion to the density of states, which in doped crystals missed measurements by more, nearly always falling short, and sometimes had the wrong sign.", "Doping only moves the Fermi level in the static crystal's bands, which is crude at 10²¹ per cm³. Phonon drag and polarons are left out, and whether the crystal can be so doped or so heated isn't calculated.", "The remaining notes are on the crystal's structure and ground state.", "The gap in r²SCAN is typically 20 to 30% too narrow, by our tests."], "caution": "Some of these results are doubtful; see the notes after them.", "structure": {"cell": {"a": 5.623, "b": 5.815, "c": 6.728, "alpha": 76.57, "beta": 75.97, "gamma": 87.93}, "sites": [["Zn", "2i", 0.0217, 0.2339, 0.3127], ["Zn", "2i", 0.3929, 0.7499, 0.9996], ["H", "2i", 0.4261, 0.4046, 0.3121], ["As", "2i", 0.1687, 0.2539, 0.7748], ["O", "2i", 0.045, 0.7523, 0.996], ["O", "2i", 0.0553, 0.1115, 0.6242], ["O", "2i", 0.2384, 0.5349, 0.6414], ["O", "2i", 0.3526, 0.3906, 0.1983], ["O", "2i", 0.4231, 0.1171, 0.8332]], "relaxed_in": "r²SCAN", "starting_structure": "a measured one from the Crystallography Open Database"}, "values": {"net_doping_per_cm3": [1e+18, 1e+19, 1e+20, 1e+21], "seebeck_coefficient_microvolt_per_K": {"300 K": [726, 527, 330, 143], "600 K": [786, 587, 389, 191], "900 K": [819, 620, 422, 224]}, "seebeck_coefficient_with_scattering_by_density_of_states_microvolt_per_K": {"300 K": [677, 479, 285, 117], "600 K": [762, 564, 366, 174], "900 K": [796, 598, 400, 202]}, "seebeck_coefficient_by_axis_microvolt_per_K": {"best conducting": {"300 K": [721, 522, 325, 136], "600 K": [776, 578, 379, 180], "900 K": [806, 608, 410, 211]}, "second": {"300 K": [738, 540, 343, 156], "600 K": [799, 601, 403, 204], "900 K": [830, 631, 433, 234]}, "third": {"300 K": [720, 522, 326, 144], "600 K": [799, 601, 403, 210], "900 K": [851, 653, 455, 261]}}, "conductivity_over_relaxation_time_1e18_per_ohm_m_s": {"300 K": [0.0083, 0.083, 0.82, 7.7], "600 K": [0.0067, 0.067, 0.67, 6.3], "900 K": [0.0055, 0.054, 0.54, 5.1]}, "conductivity_over_relaxation_time_by_axis_1e18_per_ohm_m_s": {"best conducting": {"300 K": [0.016, 0.15, 1.5, 14], "600 K": [0.012, 0.12, 1.2, 11], "900 K": [0.0092, 0.092, 0.91, 8.4]}, "second": {"300 K": [0.0071, 0.071, 0.71, 6.9], "600 K": [0.0064, 0.064, 0.64, 6.2], "900 K": [0.0055, 0.055, 0.55, 5.3]}, "third": {"300 K": [0.0022, 0.022, 0.22, 2.0], "600 K": [0.0018, 0.018, 0.18, 1.7], "900 K": [0.0017, 0.017, 0.17, 1.6]}}, "fermi_level_below_the_valence_band_top_eV": {"300 K": [-0.16, -0.1, -0.04, 0.04], "600 K": [-0.37, -0.25, -0.13, 0.01], "900 K": [-0.6, -0.42, -0.24, -0.05]}, "conductivity_mass_in_electron_masses": {"300 K": [3.4, 3.4, 3.4, 3.7], "600 K": [4.2, 4.2, 4.2, 4.5], "900 K": [5.2, 5.2, 5.2, 5.5]}, "seebeck_mass_in_electron_masses": {"300 K": [6.0, 6.0, 6.0, 5.7], "600 K": [4.8, 4.8, 4.8, 4.4], "900 K": [4.1, 4.1, 4.1, 3.9]}, "highest_power_factor_over_relaxation_time_1e10_W_per_m_K2_s": {"300 K": 16, "600 K": 23, "900 K": 26}, "doping_at_that_power_factor_per_cm3": {"300 K": 7e+20, "600 K": 1e+21, "900 K": 1e+21}, "seebeck_coefficient_at_that_power_factor_microvolt_per_K": {"300 K": 167, "600 K": 191, "900 K": 224}, "gap_of_these_bands_eV": 4.51}, "ground_state": {"method": "r²SCAN", "program": "dft", "energy_above_hull_meV_per_atom": 0, "magnetic_order": "none"}, "notes_on_the_results": {"notes": ["The bands are r²SCAN's, corrected by a fit to HSE06's own levels at 40 k-points. Near the edges the fit misses a point that is left out of it by about 5 meV, on average.", "The bands have a gap of 4.51 eV, against a gap of 3.14 eV in r²SCAN with spin–orbit coupling.", "Within 0.3 eV of their top, the valence bands have maxima at a point near k = (−0.35, 0.07, 0.4) (2 valleys), at the zone-boundary point k = (0, 0, 0.5) (one valley, 0.18 eV lower), at Γ (one valley, 0.22 eV lower) and at the zone-boundary point k = (0, 0, 0.5) (one valley, 0.28 eV lower). Here k is in the reciprocal axes of the conventional cell. Valleys with a barrier of under 15 meV between them count as one.", "The highest power factor is sought among the dopings of 10¹⁷ to 10²¹ per cm³ that give the coefficient the carriers' own sign, and leave the Fermi level within 0.5 eV of the gap. At 600 and 900 K it is still rising at one of those limits."]}, "run_times": {"this_property": ["r²SCAN+SOC single point with band energies, 7 runs (18 atoms, 48 k-points): from 14 s (bands at 10 k-points) to 43 s (bands at 98 k-points) on 16 vCPUs (AMD EPYC), summing to 3.4 min.", "Gaussian-process model of a hybrid's correction to the bands, 3 runs: 3 to 5 s each on 4 vCPUs (Intel Xeon), summing to 12 s.", "HSE06+SOC single point with band energies, 2 runs (18 atoms, 18 k-points, light settings): 84 s (bands at 12 k-points) and 2.1 min (bands at 18 k-points) on 16 vCPUs (AMD EPYC).", "BoltzTraP2, band interpolation and Boltzmann transport (18 atoms, 11 bands, 425 irreducible k-points): 10 s on 4 vCPUs (Intel Xeon).", "BoltzTraP2, band interpolation and search for valleys (18 atoms, 11 bands, 425 irreducible k-points): 5 s on 4 vCPUs (Intel Xeon).", "Together these used 1.9 vCPU-hours."]}}